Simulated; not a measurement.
{"material": "amorphous B₅₄Si₄₆ oxide", "family": "silicate glasses and oxynitrides", "design": {"base": "B", "second": "Si", "second_percent": 46, "third": null, "third_percent": 0, "fourth": null, "fourth_percent": 0, "nitrogen": 0}, "nominal_atomic_percent": {"B": 19.78, "O": 63.37, "Si": 16.85}, "method": "One cell of this glass, which learned potentials quenched from the melt and DFT then relaxed. One cell's values scatter about the glass's. Springs kept the hot anions from pairing. So fast a quench leaves more disorder than a real glass has, and the composition may really crystallise or unmix. VASP then calculated the cells in r²SCAN+rVV10 at one k-point, without spin. A cell counts as relaxed if no force is over 0.15 eV/Å. A learned potential proposes how the ions follow a strain or a field, and directions in which it slides are pinned. That can leave one cell's modulus a fifth too high. The moduli are Voigt's averages, an upper bound. Neighbours are counted within 1.32 times the cation's usual distance to its three nearest anions, and their means are over the cations. The mean bond length averages each kind of bond's median. The formation energy is from the elements' crystals and molecules, whose runs had their own cutoff and k-meshes, with no correction. The electrons' responses are plain r²SCAN's. The spectrum is of independent electrons on a finer mesh, with the empty bands raised by HSE06's shift. Tauc's line is fitted where α is 30,000 to 200,000 per cm, and no gap is given where it ends well below the cells' lowest transitions. The index is at 633 nm, from ε∞ in a finite field, with that spectrum's dispersion.", "check_against_measurements": {"summary": "Against measurements on dense films and bulk glasses of oxides and oxynitrides, this method's mean error, and its root-mean-square error in a change, were: density 1% low and 5% (45 cases); Young's modulus 18% low and 21% (29 cases); index 1% high and 3% (34 cases); dielectric constant κ 3% low and 37% (76 cases); Tauc gap 13% low and 23% (31 cases, and 1 with no value). Over amorphous materials of all sorts, they were 1% high and 2% for 50 bond lengths, and 1% high and 13% for 53 coordination numbers. No formation energy or thermal conductivity was compared.", "properties": {"density": {"bar": "met", "least_change_taken_as_resolved": "12%"}, "Young's modulus": {"bar": "missed, with an error in a change of 21% (23% among films), against a bar of 11% and 64% for predicting no change", "least_change_taken_as_resolved": "26%"}, "refractive index": {"bar": "missed, with an error in a change of 4.1% among films, against a bar of 3.5% and 19% for predicting no change", "least_change_taken_as_resolved": "7%"}, "dielectric constant κ": {"bar": "missed, with an error in a change of 37% (45% among films), against a bar of 15% and 90% for predicting no change", "least_change_taken_as_resolved": "57%"}, "Tauc gap": {"bar": "missed, with an error in a change of 23%, against a bar of 9% and 39% for predicting no change", "least_change_taken_as_resolved": "26%"}, "mean bond length": {"bar": "missed, with an error in a change of 2.7% among films, against a bar of 2% and 22% for predicting no change", "least_change_taken_as_resolved": "4%"}, "mean coordination number": {"bar": "missed, with an error in a change of 13% (15% among films), against a bar of 10% and 69% for predicting no change", "least_change_taken_as_resolved": "17%"}}}, "atoms_in_the_cell": {"B": 20, "O": 64, "Si": 17}, "density_g_per_cm3": 1.903, "youngs_modulus_gpa": 26.4, "mean_coordination": 3.432, "mean_bond_length_angstrom": 1.503, "formation_energy_ev_per_atom": -2.715, "static_dielectric_constant": 3.295, "refractive_index": 1.432, "tauc_gap_ev": 8.083, "bulk_modulus_gpa": 14.107, "shear_modulus_gpa": 11.11, "electronic_dielectric_constant": 2.031, "hse06_gap_between_levels_at_gamma_ev": 7.402, "failures": [], "structure_from_the_learned_potential": {"cubic_cell_side_angstrom": 11.291, "positions_angstrom": {"B": [[8.674, 5.105, 3.903], [4.988, 2.493, 8.367], [4.548, 5.535, 1.212], [11.063, 9.69, 3.083], [9.326, 1.941, 1.067], [8.22, 6.327, 5.982], [4.526, 5.33, 6.707], [9.202, 2.644, 4.758], [7.673, 1.202, 5.948], [3.833, 2.996, 6.412], [10.409, 0.512, 4.162], [10.722, 7.35, 3.436], [2.348, 1.63, 1.765], [1.511, 2.596, 6.909], [3.133, 11.223, 0.184], [5.848, 5.549, 8.745], [4.004, 6.64, 3.338], [0.0, 0.758, 6.478], [0.563, 5.798, 0.376], [2.272, 6.419, 10.035]], "O": [[0.36, 2.063, 6.397], [9.795, 3.156, 1.474], [8.053, 6.077, 4.659], [8.718, 5.369, 6.796], [1.125, 9.52, 3.031], [4.143, 6.609, 6.554], [1.505, 5.287, 1.232], [9.31, 4.219, 9.071], [9.883, 1.742, 3.966], [0.101, 0.092, 7.656], [8.435, 0.817, 9.487], [6.06, 11.175, 0.533], [1.567, 7.172, 6.374], [8.171, 4.73, 0.222], [5.576, 5.029, 7.514], [5.23, 6.503, 0.554], [10.932, 6.246, 7.834], [4.7, 7.823, 3.274], [10.858, 0.063, 5.379], [2.97, 6.488, 4.217], [3.441, 8.793, 5.406], [7.212, 0.709, 4.752], [8.101, 1.43, 1.48], [10.299, 8.537, 3.051], [2.665, 2.311, 6.237], [10.095, 1.229, 0.173], [10.415, 8.108, 5.939], [3.693, 10.273, 3.296], [4.901, 2.365, 6.999], [3.953, 4.509, 0.523], [2.966, 1.226, 0.599], [2.687, 5.435, 9.158], [10.488, 10.418, 9.845], [8.617, 6.462, 9.301], [8.566, 2.228, 5.914], [5.834, 9.722, 4.715], [3.151, 7.374, 10.444], [8.533, 10.428, 0.29], [2.6, 10.197, 0.924], [2.243, 2.95, 1.998], [3.964, 3.114, 9.048], [8.726, 5.384, 2.581], [9.143, 3.929, 4.389], [10.532, 5.659, 0.655], [3.847, 4.318, 6.072], [11.095, 6.244, 3.782], [8.447, 9.72, 5.024], [10.447, 10.905, 3.12], [1.492, 3.338, 8.052], [5.358, 8.826, 10.777], [5.368, 6.747, 9.16], [0.976, 6.416, 10.517], [6.053, 1.971, 9.031], [7.367, 10.432, 2.689], [7.279, 0.615, 7.101], [1.875, 0.741, 2.681], [6.607, 4.753, 9.544], [6.255, 10.679, 9.183], [3.898, 10.986, 10.377], [0.378, 8.773, 8.125], [1.888, 3.459, 10.667], [9.262, 9.726, 7.573], [7.939, 7.59, 6.479], [4.324, 5.578, 2.554]], "Si": [[7.501, 11.199, 1.284], [2.976, 7.258, 5.645], [4.785, 7.355, 10.537], [2.514, 3.811, 9.218], [9.383, 4.704, 1.286], [9.506, 5.602, 8.191], [2.315, 10.479, 2.503], [10.698, 10.059, 8.29], [5.411, 10.408, 10.53], [0.188, 7.56, 7.059], [8.133, 5.012, 9.956], [9.398, 0.065, 10.563], [8.966, 8.821, 6.251], [7.033, 0.722, 8.685], [2.425, 4.026, 0.811], [4.439, 9.155, 4.182], [7.202, 10.451, 4.289]]}}, "structure_relaxed_by_dft": {"cubic_cell_side_angstrom": 11.444, "positions_angstrom": {"B": [[8.839, 5.132, 3.933], [5.028, 2.522, 8.498], [4.535, 5.68, 1.249], [11.273, 9.893, 3.15], [9.386, 1.935, 0.992], [8.407, 6.41, 6.006], [4.497, 5.383, 6.909], [9.303, 2.658, 4.815], [7.782, 1.185, 6.043], [3.823, 3.036, 6.567], [10.543, 0.55, 4.219], [10.915, 7.517, 3.456], [2.471, 1.69, 1.852], [1.512, 2.574, 7.064], [3.247, 11.422, 0.272], [5.943, 5.593, 8.88], [4.04, 6.768, 3.424], [11.393, 0.77, 6.571], [0.586, 5.808, 0.358], [2.271, 6.43, 10.124]], "O": [[0.358, 2.063, 6.53], [9.824, 3.167, 1.377], [8.279, 6.155, 4.676], [8.896, 5.473, 6.857], [1.186, 9.749, 3.116], [4.115, 6.67, 6.77], [1.552, 5.334, 1.214], [9.516, 4.361, 9.171], [9.998, 1.774, 4.012], [0.009, 0.075, 7.737], [8.464, 0.788, 9.631], [6.16, 11.2, 0.534], [1.597, 7.409, 6.445], [8.33, 4.916, 0.162], [5.574, 5.064, 7.676], [5.16, 6.679, 0.576], [11.114, 6.371, 7.869], [4.734, 7.951, 3.338], [10.96, 0.107, 5.449], [3.064, 6.601, 4.371], [3.612, 8.889, 5.545], [7.332, 0.646, 4.86], [8.175, 1.4, 1.43], [10.527, 8.726, 3.11], [2.666, 2.337, 6.372], [10.168, 1.218, 0.107], [10.568, 8.236, 5.982], [3.757, 10.409, 3.435], [4.908, 2.406, 7.13], [4.01, 4.604, 0.572], [3.103, 1.274, 0.695], [2.686, 5.423, 9.272], [10.513, 10.535, 9.909], [8.796, 6.603, 9.349], [8.667, 2.22, 5.967], [5.968, 9.822, 4.729], [3.143, 7.417, 10.482], [8.649, 10.546, 0.288], [2.713, 10.4, 1.03], [2.321, 3.016, 2.043], [4.014, 3.133, 9.206], [8.893, 5.363, 2.597], [9.232, 3.953, 4.472], [10.719, 5.649, 0.668], [3.798, 4.376, 6.284], [11.237, 6.383, 3.765], [8.582, 9.811, 5.034], [10.637, 11.098, 3.177], [1.509, 3.26, 8.249], [5.329, 8.937, 10.794], [5.44, 6.762, 9.346], [0.983, 6.409, 10.634], [6.11, 1.998, 9.139], [7.499, 10.599, 2.722], [7.373, 0.652, 7.222], [2.019, 0.801, 2.785], [6.822, 4.841, 9.589], [6.273, 10.857, 9.3], [3.972, 11.177, 10.593], [0.309, 8.915, 8.207], [1.969, 3.472, 10.855], [9.351, 9.839, 7.6], [8.096, 7.674, 6.493], [4.3, 5.723, 2.594]], "Si": [[7.602, 11.303, 1.281], [3.05, 7.387, 5.793], [4.774, 7.447, 10.641], [2.546, 3.796, 9.377], [9.509, 4.744, 1.254], [9.69, 5.723, 8.25], [2.411, 10.677, 2.61], [10.764, 10.191, 8.358], [5.46, 10.529, 10.656], [0.19, 7.713, 7.117], [8.325, 5.161, 10.039], [9.463, 0.036, 10.674], [9.099, 8.926, 6.273], [7.077, 0.735, 8.799], [2.491, 4.075, 0.836], [4.539, 9.276, 4.272], [7.335, 10.567, 4.324]]}}, "run_times": ["melt and quench on the learned potential PET-MAD-S 1.6 (with VASP's single points, to correct its pressure), 4 runs (101 atoms): 3,390 to 6,056 s each on 4 vCPUs (Intel Xeon).", "r²SCAN+rVV10 relaxation in VASP, 6 runs (101 atoms): 300 to 883 s each on 16 vCPUs (AMD EPYC, Intel Xeon).", "r²SCAN response to a field in VASP, 4 runs (101 atoms): 978 to 1,781 s each on 16 vCPUs (AMD EPYC).", "r²SCAN response to a field in VASP (again, by damped steps, as the Born charges had missed their sum rule), 3 runs (101 atoms): 947 to 2,632 s each on 16 vCPUs (AMD EPYC, Intel Xeon).", "r²SCAN+rVV10 force constants in VASP, 4 runs (101 atoms): 482 to 692 s each on 16 vCPUs (AMD EPYC).", "r²SCAN+rVV10 elastic constants in VASP, 6 runs (101 atoms): 639 to 1,399 s each on 16 vCPUs (AMD EPYC, Intel Xeon).", "HSE06 levels in VASP, 4 runs (101 atoms): 107 to 154 s each on 16 vCPUs (AMD EPYC, Intel Xeon).", "r²SCAN optical spectrum in VASP, 4 runs (101 atoms): 340 to 765 s each on 16 vCPUs (AMD EPYC, Intel Xeon).", "melt and quench on the learned potential PET-MAD-S 1.6, 2 runs (101 atoms): 5,124 to 10,803 s each on 4 vCPUs (AMD EPYC)."]}